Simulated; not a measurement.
{"formula": "YPS4", "space_group": "C2/m", "property": "orbital make-up of the electronic states", "method": {"name": "r²SCAN+rVV10, with Löwdin's projections of the states", "program": "our DFT code", "known_error": "In our tests on 61 crystals, our DFT code and VASP agreed within 0.05 eV on a centre and 1 point on a share nine times in ten, but another choice of orbitals often changes a share by 10 to 60% of itself, and typically moves a centre by 0.1 eV, or by 0.3 for an early metal's d and 0.7 for a metal's p."}, "notes": ["Our DFT code projects the states on free atoms' orbitals, made orthogonal by Löwdin's method, and our own script averages over energy, so counts and shares are approximate.", "A shell's centre is the mean energy of the middle 80% of its filled states, over all its element's atoms, and its marks are the means around their 10% and 90% points. Its count includes its share of the bonds, so a formally empty shell has one too.", "Energies are from the valence-band top, and states are counted down to −17 eV. A shell may have gaps between its marks, so its centre is a mean and needn't be a level. Weight in a distant band can pull a mark far out, and the centre too.", "The shares of the highest filled and the lowest empty state are means over any states that are degenerate with them. Those within 0.3 eV can differ, since a flatter band nearby can outweigh that state.", "The rest of the states lies in shells that aren't named, such as most elements' outer s, or in no orbital, as between the atoms. Most metals' empty p shells aren't projected on, so their neighbours' counts and shares take in part of that weight.", "The d shell of Y is wide enough to take in part of the neighbours' states, so its weight in the filled states can be too high.", "The remaining notes are on the crystal's structure and ground state.", "The gap in r²SCAN+rVV10 is typically 20 to 30% too narrow, by our tests."], "caution": "The crystal's structure or ground state is in some doubt; see the notes after the results.", "values": {"filled_shells": {"Y 4d": {"electrons_per_atom": 1.7, "centre_eV": null, "lower_mark_eV": null, "upper_mark_eV": -0.8}, "P 3p": {"electrons_per_atom": 2.8, "centre_eV": null, "lower_mark_eV": null, "upper_mark_eV": -4.4}, "S 3p": {"electrons_per_atom": 4.6, "centre_eV": -2.28, "lower_mark_eV": -5.5, "upper_mark_eV": -0.6}}, "shares_within_0.3_eV_of_the_valence_band_top_percent": {"S 3p": 91, "Y 4d": 6, "P 3p": 1, "the rest": 3}, "shares_within_0.3_eV_of_the_conduction_band_bottom_percent": {"Y 4d": 43, "S 3p": 28, "P 3p": 3, "the rest": 25}, "shares_of_the_highest_filled_state_percent": {"S 3p": 93, "Y 4d": 5, "P 3p": 1, "the rest": 2}, "shares_of_the_lowest_empty_state_percent": {"Y 4d": 43, "S 3p": 28, "P 3p": 3, "the rest": 25}}, "structure": {"cell": {"a": 11.349, "b": 8.407, "c": 6.253, "beta": 93.81}, "sites": [["Y", "4g", 0, 0.2449, 0], ["P", "4i", 0.1985, 0, 0.8123], ["S", "4i", 0.1537, 0, 0.1283], ["S", "4i", 0.3833, 0, 0.7935], ["S", "8j", 0.1357, 0.2001, 0.6688]], "relaxed_in": "r²SCAN+rVV10", "starting_structure": "a calculated one from the Open Quantum Materials Database"}, "ground_state": {"method": "r²SCAN+rVV10", "program": "our DFT code", "energy_above_hull_meV_per_atom": 85, "magnetic_order": "none"}, "notes_on_the_results": {"notes": ["Part of Y 4d lies far down, among the s bands, which pull its lower mark down to −12.0 eV, and can pull its centre too, which comes out at −3.45 eV, so neither is given as a value.", "Part of P 3p lies far down, among the s bands, which pull its lower mark down to −12.8 eV, and can pull its centre too, which comes out at −7.58 eV, so neither is given as a value.", "The remaining notes are on the crystal's structure and ground state.", "The crystal lies 85 meV per atom above another structure of this formula, a measured one (COD 1536859) in space group I4_1/acd."]}, "run_times": {"this_property": ["Our DFT code, r²SCAN+rVV10 single point with density of states (12 atoms, 4×4×4 k-mesh, 9×9×9 k-mesh for the density of states): 16 s on 16 vCPUs (AMD EPYC)."]}}